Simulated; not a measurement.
{"formula": "AcPaMo2O8", "space_group": "I-4", "property": "orbital make-up of the electronic states", "method": {"name": "r²SCAN+U (U = 2.7 eV on Mo), with Löwdin's projections of the states", "program": "our DFT code", "known_error": "In our tests on eleven compounds of Cr to Ni, VASP's U, which acts on other orbitals than our DFT code's, gave the d states 1 to 9 points more of the valence edge, in one made the lowest empty state another band's, and moved the d states' centre up by up to 0.4 eV and the anion's p down by up to 0.6 in the five where those were compared, while another choice of orbitals often changes a share by 10 to 60% of itself."}, "notes": ["Our DFT code projects the states on free atoms' orbitals, made orthogonal by Löwdin's method, and our own script averages over energy, so counts and shares are approximate.", "A shell's centre is the mean energy of the middle 80% of its filled states, over all its element's atoms, and its marks are the means around their 10% and 90% points. Its count includes its share of the bonds, so a formally empty shell has one too.", "What a shell has below the lowest energy that is counted, as in the 2s bands of N, O and F, is left out, so its count can be short.", "Energies are from the valence-band top, and states are counted down to −12 eV. A shell may have gaps between its marks, so its centre is a mean and needn't be a level. Weight in a distant band can pull a mark far out, and the centre too.", "The U lowers the filled states of the shell that it acts on and raises the empty ones, so these figures depend on its size.", "In reality the 5f states of Pa are much changed by spin–orbit coupling and by correlation, which are left out, so their figures are only a rough guide.", "The shares of the highest filled and the lowest empty state are means over any states that are degenerate with them. Those within 0.3 eV can differ, since a flatter band nearby can outweigh that state.", "The rest of the states lies in shells that aren't named, such as most elements' outer s, or in no orbital, as between the atoms. Most metals' empty p shells aren't projected on, so their neighbours' counts and shares take in part of that weight.", "The d shells of Ac and Pa are wide enough to take in part of the neighbours' states, so their weight in the filled states can be too high.", "The f shell of Ac is empty in the free atom, so its count is mixed in from other states, and its weight in the filled states depends much on the projection.", "The remaining notes are on the crystal's structure and ground state.", "Few compounds of Pa have been made, so a missing competing phase is likelier than usual.", "The gap in r²SCAN+U may be too narrow, but a U on Mo or W can also open a gap in a crystal that is really a metal.", "r²SCAN+U can choose the wrong magnetic order, or give one to a crystal that really has none."], "caution": "The crystal's structure or ground state is in some doubt; see the notes after the results.", "structure": {"cell": {"a": 5.342, "c": 11.285}, "sites": [["Ac", "2a", 0, 0, 0], ["Pa", "2c", 0, 0.5, 0.25], ["Mo", "2b", 0, 0, 0.5], ["Mo", "2d", 0, 0.5, 0.75], ["O", "8g", 0.1663, 0.2499, 0.4004], ["O", "8g", 0.2014, 0.7455, 0.8348]], "relaxed_in": "r²SCAN+U (U = 2.7 eV on Mo)", "starting_structure": "a calculated one from the Alexandria database"}, "values": {"filled_shells": {"Ac 6d": {"electrons_per_atom": 1.1, "centre_eV": -4.57, "lower_mark_eV": -6.0, "upper_mark_eV": -2.2}, "Ac 5f": {"electrons_per_atom": 0.5, "centre_eV": -3.83, "lower_mark_eV": -5.7, "upper_mark_eV": -1.8}, "Pa 6d": {"electrons_per_atom": 1.5, "centre_eV": -5.13, "lower_mark_eV": -6.2, "upper_mark_eV": -2.6}, "Pa 5f": {"electrons_per_atom": 1.4, "centre_eV": -3.44, "lower_mark_eV": -5.2, "upper_mark_eV": -0.5}, "Mo 4d": {"electrons_per_atom": 3.7, "centre_eV": -4.09, "lower_mark_eV": -6.1, "upper_mark_eV": -0.4}, "O 2p": {"electrons_per_atom": 4.7, "centre_eV": -3.98, "lower_mark_eV": -5.8, "upper_mark_eV": -2.1}}, "shares_within_0.3_eV_of_the_valence_band_top_percent": {"Mo 4d": 46, "O 2p": 40, "Pa 5f": 7, "Pa 6d": 2, "Ac 6d": 1, "Ac 5f": 1, "the rest": 3}, "shares_within_0.3_eV_of_the_conduction_band_bottom_percent": {"Pa 5f": 81, "Mo 4d": 10, "O 2p": 5, "Pa 6d": 1, "Ac 6d": 1, "the rest": 3}, "shares_of_the_highest_filled_state_percent": {"Mo 4d": 44, "O 2p": 41, "Pa 5f": 9, "Ac 5f": 1, "Ac 6d": 1, "Pa 6d": 1, "the rest": 3}, "shares_of_the_lowest_empty_state_percent": {"Pa 5f": 69, "Mo 4d": 20, "O 2p": 4, "Pa 6d": 3, "Ac 5f": 1, "the rest": 4}, "other_spins_edge_below_the_valence_band_top_eV": 1.87, "other_spins_edge_above_the_conduction_band_bottom_eV": 0.15, "top_and_bottom_have_opposite_spins": false}, "ground_state": {"method": "r²SCAN+U", "program": "our DFT code", "energy_above_hull_meV_per_atom": 167, "magnetic_order": "ferromagnetic"}, "notes_on_the_results": {"notes": ["The remaining notes are on the crystal's structure and ground state.", "The electrons with a U may settle in several states, and this is the lowest that a search found in this cell."]}, "run_times": {"this_property": ["Our DFT code, r²SCAN+U single point with density of states (12 atoms, 5×5×5 k-mesh, 12×12×12 k-mesh for the density of states, spin-polarised): 2.1 min on 16 vCPUs (Intel Xeon)."]}}